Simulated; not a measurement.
{"formula": "TiCrCo", "space_group": "Imma", "property": "magnetocrystalline anisotropy and orbital moments", "method": {"name": "r²SCAN with spin–orbit coupling, in the projected form, by second variation, summed by tetrahedra, without the spins' canting", "program": "dft", "known_error": "On 20 ferromagnetic metals in our tests, given their measured structures and orders, it had the measured easy direction for 16 and the anisotropy constant within a factor of two for 10, but another order can reverse its sign. r²SCAN has no unique form for spins that can tilt. On 60 random magnets with small cells, in the DFT code but with smearing, older PAW data and coarser k-meshes, the spin–orbit part in its multicollinear form, which we trust less, differed from the projected form's by a median of 21%, and had the other sign for 6."}, "notes": ["The anisotropy is for 0 K, and includes the dipolar energy. We haven't tested the orbital moments against measurements.", "The remaining notes are on the crystal's structure and ground state.", "r²SCAN puts the magnetic metals Cr, Fe and Co too low in energy beside many of their compounds, so one that has been made can seem unstable, most of all where that element is among its competing phases.", "r²SCAN can give a metal moments that are too large, or that the real one lacks, and can choose the wrong order."], "caution": "The crystal's structure or ground state is in some doubt; see the notes after the results.", "values": {"anisotropy_constant_MJ_per_m3": 0.069, "anisotropy_energy_meV_per_magnetic_atom": 0.0084, "easy_axis": "[−0.94 1 0]", "hard_axis": "[1 0.83 0]", "direction_is_clear_of_the_k_point_error": true, "orbital_moments_μB": {"spins along [−0.94 1 0]": {"Cr": -0.008, "Co": 0.037}, "spins along c": {"Cr": -0.012, "Co": 0.042}}}, "structure": {"cell": {"a": 4.609, "b": 4.902, "c": 6.866}, "sites": [["Ti", "4e", 0, 0.25, 0.6229], ["Cr", "4c", 0.25, 0.25, 0.25], ["Co", "4a", 0, 0, 0]], "relaxed_in": "r²SCAN", "starting_structure": "a calculated one from the Alexandria database"}, "ground_state": {"method": "r²SCAN", "program": "dft", "energy_above_hull_meV_per_atom": 214, "magnetic_order": "antiferromagnetic"}, "notes_on_the_results": {"notes": ["In the calculated order, spins are opposed in all of the Cr–Cr pairs at 2.30 Å and in half of the Co–Cr pairs at 2.40 Å. The real crystal's pattern can be another.", "Spin–orbit coupling is added to the collinear state by second variation. In r²SCAN the spin moments within atomic spheres are Cr ±1.64, Co ±0.85 μB. The magnetic atoms are taken to be those of Cr and Co.", "The easiest direction is [−0.94 1 0]. Spins along c cost 0.0084 meV per magnetic atom more, and along [1 0.83 0], the hardest, 0.0772. The barrier between the first two is K = 0.069 MJ/m³, to within about 0.024 from the k-points and how they are summed. The order has less symmetry than the crystal, and these directions are for one of its domains.", "In meV per magnetic atom, the energy along c less that along [−0.94 1 0] is made of +0.0179 from spin–orbit coupling in second variation with smearing, +0.0059 from removing the smearing and −0.0154 from the dipolar fields between the atoms (without a sample's shape). Half the change in each element's spin–orbit energy is Ti −0.0034, Cr +0.0204, Co −0.0001. That splits what two elements cause together equally between them, and would add up to the first part if second order were exact.", "Orbital moments are means over a site's atoms, projected on orthogonalised (Löwdin) atomic orbitals, in second variation, and positive where parallel to the atom's spin.", "The dipolar part is summed over the spin density of the run without spin–orbit coupling. It leaves out each atom's field on itself, taking an atom to be all the points that lie nearest to it. With touching spheres as the atoms, it would be −0.0157 meV per magnetic atom, in place of −0.0154.", "In its projected form, r²SCAN sees the spin density only along the direction that is being tested, so a tilt of the spins away from that direction has no exchange field. Symmetry lets the spins cant when they lie along some of these directions. The projected form leaves out the energy of that canting, which can exceed the whole anisotropy, and reverse its sign.", "The finest k-mesh has 4,096 points. The directions' energies are summed on it by tetrahedra, which have no smearing but converge more slowly with the k-mesh. The density, the spin and orbital moments and the elements' shares have a Gaussian smearing of 0.1 eV. The PAW data and the cutoff, of 561 eV, are the defaults of the DFT code.", "The remaining notes are on the crystal's structure and ground state.", "In its magnetic order, a distortion strains the crystal by up to 0.9%, which is averaged out in the structure that is given."]}, "run_times": {"this_property": ["r²SCAN single point (6 atoms, 8×8×8 k-mesh, spin-polarised): 18 s on 8 vCPUs (AMD EPYC).", "NumPy and SciPy, dipolar sum over the spin density: 1 s on 8 vCPUs (AMD EPYC).", "r²SCAN single point with force-theorem magnetic anisotropy, continued from the converged state (6 atoms, 8×8×8 k-mesh, 16×16×16 k-mesh for the non-self-consistent bands, spin-polarised): 3.1 min on 8 vCPUs (AMD EPYC).", "Together these used 28 vCPU-minutes."]}}